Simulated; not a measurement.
{"molecule": "BCl(OH2)", "what": "The cross section and rate for the ionisation of aquachloroboron by electrons, with its polarisability, in the gas", "formula": "H2BClO", "ligands": {"OH2": "aqua"}, "about": "Each species is calculated as one molecule in vacuum, in its lowest form found. Molecules are chosen to fill series, and some have never been made.", "note": "BCl(OH2) has its OH2 only loosely held, 2.4 Å from B at the nearest, with no true bond.", "series": ["The ions of MCl(OH2), in the gas", "The ions of B(OH2)X, in the gas", "The ions of BClL (L neutral), in the gas", "The ions of BClₙ(OH2), in the gas"], "method": {"structure": "The lowest form found of the neutral, a singlet, from starts that the learned potential OrbMol-v2 proposed. It was relaxed in ωB97X-D3(BJ), in PySCF.", "cross_section": "The binary-encounter-Bethe (BEB) model of Kim and Rudd (Phys. Rev. A 50, 3954), a formula with no fitted constant, on the binding and kinetic energies of Hartree–Fock orbitals from PySCF 2.15.1. Those are in def2-TZVP. The level with the largest share (98%) of the orbital that ωB97X-D3(BJ)'s ion lacks is moved to ωB97M-V's vertical ionisation energy, as is any that lies above that, and the others keep Hartree–Fock's energies, which are often too deep. The rates depend strongly on those levels, so they're rougher than the peak. It's the total over all the ions that a collision gives, but leaves out excitation followed by autoionisation. Orbitals of like energies are listed together. Atoms beyond Ne have that basis uncontracted, and SBKJC core potentials, after Huo and Kim (Chem. Phys. Lett. 319, 576). Ionisation from those cores is left out.", "on_G₀W₀'s_levels": "The same sum, on ωB97X-D3(BJ)'s orbitals in that basis, with their binding energies from PySCF's G₀W₀ (density-fitted, by analytic continuation), and with no level moved. Each estimates a band of the photoelectron spectrum, without spin–orbit coupling, though beyond about 20 eV a real band often breaks up into satellites. Levels that DFT puts deeper than 40 eV only keep DFT's energies, and are marked so. A level's make-up is Löwdin's, in the free atoms' orbitals.", "dipole_and_polarisability": "ωB97M-V without its VV10 term, in PySCF, with all electrons in x2c-TZVPPall and diffuse functions. The polarisability is the electronic part alone, from the dipole in small static fields."}, "checks_against_measurements": ["On 13 measured peak cross sections of main-group molecules (etchants, CO2 and halides of Si, Ga, Ge and Sn), BEB on Hartree–Fock's levels is off by a mean of 1.54 Å² (20.6%), and it misses the limits that were set beforehand (20% in values, 50% in their differences, and 85% of those with the right sign). Its mean signed error is -9.8%, and its largest is 3.71 Å². Its differences between related molecules are 38% off, and 10 of the 11 that are clearly not zero have the right sign. On those 13, BEB on G₀W₀'s levels is off by 22.7%, and misses the limits too. On 7 more (alcohols, oxides of nitrogen and C2H2), which are too few to judge, the two are off by 12.5% and 20.6%, or 16.1% and 19.5% with a rough value for SiMe4.", "The rates, and the cross sections away from the peak, aren't checked.", "On 240 measured photoelectron bands up to 20 eV, of 50 small closed-shell molecules with no metal (matched in order), G₀W₀ is off by a mean of 0.24 eV (1.6%) and at most 1.0 eV, which passes the limit of 3% that was set beforehand. On 58 measured first bands of closed shells, many with heavy atoms, G₀W₀ is off by a mean of 0.15 eV (1.3%) and at most 0.5 eV, which passes the limit of 3% that was set beforehand. Radicals' aren't checked.", "On 16 measured polarisabilities (of hydrides, halides, three metallocenes and OsO4), ωB97M-V is off by a mean of 0.31 Å³ (3.6%), which passes the limit of 6% that was set beforehand, as do its trends. It had no case like this one, so this counts as unchecked."], "vertical_ionisation_energy_eV": {"ωB97M-V": 10.5, "PBE0-D3(BJ)": 10.21, "r²SCAN-D4": 9.94, "B2GP-PLYP-D3(BJ)": 10.33, "CCSD(T)": 10.55}, "Hartree–Fock_orbitals_[binding_eV,kinetic_eV,electrons]": [[10.9, 26.3, 2, "moved to the ionisation energy"], [13.1, 60.8, 2], [14.7, 22.5, 4], [15.1, 57.6, 2], [18.7, 37.6, 4], [32.0, 16.0, 2], [35.9, 71.1, 2], [210.4, 297.3, 2], [558.7, 794.4, 2]], "BEB_cross_section_Å²": {"12 eV": 0.199, "15 eV": 0.715, "20 eV": 2.26, "30 eV": 4.62, "50 eV": 6.58, "70 eV": 7.06, "100 eV": 6.94, "200 eV": 5.57, "500 eV": 3.3, "1000 eV": 2.01}, "its_peak": {"eV": 77, "Å²": 7.08}, "BEB_rate_coefficient_for_Maxwellian_electrons_m³_per_s": {"kT = 2 eV": {"value": 1.2e-16, "with_the_methods'_highest_and_lowest_ionisation_energies": [1.2e-16, 1.6e-16]}, "kT = 3 eV": {"value": 1.1e-15, "with_the_methods'_highest_and_lowest_ionisation_energies": [1.1e-15, 1.3e-15]}, "kT = 5 eV": {"value": 8e-15, "with_the_methods'_highest_and_lowest_ionisation_energies": [8e-15, 8.9e-15]}, "kT = 10 eV": {"value": 4.5e-14, "with_the_methods'_highest_and_lowest_ionisation_energies": [4.5e-14, 4.8e-14]}}, "on_G₀W₀'s_levels": {"G₀W₀_levels_[binding_eV,kinetic_eV,electrons,make-up]": [[10.6, 28.3, 2, "56% B 2s, 25% B 2p"], [11.7, 61.1, 2, "99% O 2p"], [13.9, 58.4, 2, "79% O 2p"], [14.4, 22.8, 4, "88% Cl 3p"], [17.9, 28.2, 2, "65% Cl 3p, 20% B 2s"], [17.9, 48.4, 2, "66% O 2p, 29% H 1s"], [27.6, 16.3, 2, "76% Cl 3s"], [31.5, 71.4, 2, "69% O 2s, 27% H 1s"], [189.8, 296.6, 2, "100% B 1s", "DFT's"], [522.0, 793.8, 2, "100% O 1s", "DFT's"]], "BEB_cross_section_Å²": {"12 eV": 0.185, "15 eV": 0.859, "20 eV": 2.55, "30 eV": 5.03, "50 eV": 7.13, "70 eV": 7.61, "100 eV": 7.45, "200 eV": 5.95, "500 eV": 3.51, "1000 eV": 2.14}, "its_peak": {"eV": 76, "Å²": 7.62}, "BEB_rate_coefficient_for_Maxwellian_electrons_m³_per_s": {"kT = 2 eV": 1.3e-16, "kT = 3 eV": 1.2e-15, "kT = 5 eV": 8.9e-15, "kT = 10 eV": 5e-14}, "agreement": "Its first level, at 10.64 eV, is 1% above ωB97M-V's vertical ionisation energy. Its peak is 8% above that on Hartree–Fock's levels, and its rate at kT = 3 eV is 11% above theirs."}, "in_ωB97M-V": {"dipole_moment_D": 3.68, "mean_polarisability_Å³": 6.36}, "atoms_in_ωB97X-D3(BJ)_Å": "B 0.000 0.000 0.000; Cl -1.669 -0.057 0.322; O 3.191 0.508 -0.795; H 3.659 -0.255 -0.446; H 2.263 0.353 -0.571", "run_times": ["ωB97X-D3(BJ) relaxations of a neutral species, with its vibrations, and its single points in four functionals and with spin–orbit coupling, and its ions at that structure, its Hartree–Fock orbitals and its dipole in small fields, in PySCF (5 atoms): 255 s on 4 vCPUs (AMD EPYC).", "ωB97X-D3(BJ) single points of a neutral and its cation, with the neutral's Hartree–Fock orbitals and G0W0 levels, in PySCF (5 atoms): 23 s on 4 vCPUs (AMD EPYC)."]}